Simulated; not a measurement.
{"formula": "KAs4O6Cl", "space_group": "P6/mmm", "property": "Seebeck coefficient against doping and temperature", "of": {"carriers": "electrons"}, "method": {"name": "Boltzmann equation at a constant relaxation time, on r²SCAN's bands with spin–orbit coupling and without rVV10", "program": "The DFT code and BoltzTraP2 26.3.1", "known_error": "In our only tests with gaps over 1 eV in r²SCAN, on three oxides and TiCoSb, whose gaps reach 2.2 eV, it fell short of all 14 measured coefficients, typically by a third. Our checks add no k-points between the lines that a note describes, so a value can occasionally be off by several times what they show, above all where many bands cross near an edge, as in a supercell."}, "notes": ["Each mass is that of one parabolic band with as many electrons and the same conductivity or Seebeck coefficient.", "The values without an axis are for grains of all orientations side by side.", "While one sign of carrier conducts, the coefficient depends on how the relaxation time changes with energy, and not on its length. The second set of values has scattering in proportion to the density of states, which in doped crystals missed measurements by more, nearly always falling short, and sometimes had the wrong sign.", "Doping only moves the Fermi level in the static crystal's bands, which is crude at 10²¹ per cm³. Phonon drag and polarons are left out, and whether the crystal can be so doped or so heated isn't calculated.", "The remaining notes are on the crystal's structure and ground state.", "The gap in r²SCAN+rVV10 is typically 20 to 30% too narrow, by our tests."], "values": {"net_doping_per_cm3": [1e+18, 1e+19, 1e+20, 1e+21], "seebeck_coefficient_microvolt_per_K": {"300 K": [-588, -391, -206, -84], "600 K": [-702, -504, -310, -141], "900 K": [-757, -559, -362, -175]}, "seebeck_coefficient_with_scattering_by_density_of_states_microvolt_per_K": {"300 K": [-523, -326, -142, -38], "600 K": [-623, -425, -233, -85], "900 K": [-688, -490, -295, -126]}, "seebeck_coefficient_by_axis_microvolt_per_K": {"a": {"300 K": [-590, -393, -209, -85], "600 K": [-704, -506, -312, -142], "900 K": [-759, -561, -364, -177]}, "c": {"300 K": [-578, -381, -196, -79], "600 K": [-691, -493, -300, -136], "900 K": [-748, -550, -354, -169]}}, "conductivity_over_relaxation_time_1e18_per_ohm_m_s": {"300 K": [0.023, 0.23, 2.3, 20], "600 K": [0.021, 0.21, 2.1, 19], "900 K": [0.019, 0.19, 1.9, 18]}, "conductivity_over_relaxation_time_by_axis_1e18_per_ohm_m_s": {"a": {"300 K": [0.028, 0.28, 2.7, 25], "600 K": [0.026, 0.26, 2.5, 24], "900 K": [0.024, 0.24, 2.3, 22]}, "c": {"300 K": [0.015, 0.15, 1.4, 11], "600 K": [0.012, 0.12, 1.2, 10], "900 K": [0.011, 0.11, 1.0, 9.5]}}, "fermi_level_above_the_conduction_band_bottom_eV": {"300 K": [-0.11, -0.05, 0.02, 0.15], "600 K": [-0.28, -0.16, -0.04, 0.12], "900 K": [-0.48, -0.3, -0.12, 0.09]}, "conductivity_mass_in_electron_masses": {"300 K": [1.2, 1.2, 1.2, 1.4], "600 K": [1.3, 1.3, 1.3, 1.5], "900 K": [1.5, 1.5, 1.5, 1.6]}, "seebeck_mass_in_electron_masses": {"300 K": [2.1, 2.1, 2.2, 2.9], "600 K": [2.5, 2.5, 2.6, 2.8], "900 K": [2.6, 2.6, 2.6, 2.6]}, "highest_power_factor_over_relaxation_time_1e10_W_per_m_K2_s": {"300 K": 14, "600 K": 38, "900 K": 55}, "doping_at_that_power_factor_per_cm3": {"300 K": 1e+21, "600 K": 1e+21, "900 K": 1e+21}, "seebeck_coefficient_at_that_power_factor_microvolt_per_K": {"300 K": -84, "600 K": -141, "900 K": -175}, "with_a_coefficient_of_at_least_100_microvolt_per_K": {"highest_power_factor_over_relaxation_time_1e10_W_per_m_K2_s": {"300 K": 14}, "doping_at_that_power_factor_per_cm3": {"300 K": 7e+20}, "seebeck_coefficient_at_that_power_factor_microvolt_per_K": {"300 K": -100}}, "gap_of_these_bands_eV": 3.96}, "structure": {"cell": {"a": 5.237, "c": 8.738}, "sites": [["K", "1a", 0, 0, 0], ["As", "4h", "1/3", "2/3", 0.2933], ["O", "6i", 0.5, 0, 0.1814], ["Cl", "1b", 0, 0, 0.5]], "relaxed_in": "r²SCAN+rVV10", "starting_structure": "a measured one from the Crystallography Open Database"}, "ground_state": {"method": "r²SCAN+rVV10", "program": "dft", "energy_above_hull_meV_per_atom": 0, "magnetic_order": "none"}, "notes_on_the_results": {"notes": ["The bands have a gap of 3.96 eV, against a gap of 3.96 eV without spin–orbit coupling.", "Within 0.3 eV of their bottom, the conduction bands have minima at K (2 valleys), at Γ (one valley, 0.08 eV higher), at Γ (one valley, 0.13 eV higher) and at Γ (one valley, 0.17 eV higher). Valleys with a barrier of under 15 meV between them count as one. Where two bands cross, the interpolation can make the crossing look like a valley.", "The sums count the calculated bands' states within 1.2 eV of the band edges, with BoltzTraP2's limit on the Fermi function's argument (fd._FD_XMAX) set to 60. For the second set, our script finds the mean squared velocity at each energy in bins of 0.005 meV, on up to eight randomly shifted k-meshes.", "BoltzTraP2 interpolated the bands from 253 k-points that symmetry leaves distinct, and misses further points near the edges by about 1 meV. The crystal's lattice planes lie up to 8.7 Å apart, so each k-point near a band edge was put on a line of 20 across the zone, at right angles to those planes. As a check, the sums were repeated with lines of half as many, and with a Fourier series that is smoother from one line to the next, each time with other random shifts. That changes the given tables of Seebeck coefficients and conductivities by 1% or less, with a coefficient's size taken as at least 86 μV/K and at most 500.", "The highest power factor is sought among the dopings of 10¹⁷ to 10²¹ per cm³ that give the coefficient the carriers' own sign, and leave the Fermi level within 0.5 eV of the gap. At 300, 600 and 900 K it is still rising at one of those limits. At 300 K its coefficient is under 100 μV/K in size, so the carriers' own conduction of heat would leave a poor thermoelectric."]}, "run_times": {"this_property": ["r²SCAN single point, 2 runs (12 atoms): 7 s (75 k-points) and 8 s (245 k-points) on 4 vCPUs (AMD EPYC).", "r²SCAN single point with band energies, 2 runs (12 atoms, 75 k-points): 8 s (bands at 27 k-points) and 13 s (bands at 49 k-points) on 4 vCPUs (AMD EPYC).", "r²SCAN+SOC single point with band energies, 2 runs (12 atoms, 75 k-points): 9 s (bands at 24 k-points) and 24 s (bands at 111 k-points) on 16 vCPUs (AMD EPYC).", "r²SCAN+SOC single point with band energies (12 atoms, 75 k-points, bands at 160 k-points): 24 s on 16 vCPUs (Intel Xeon).", "BoltzTraP2, band interpolation and Boltzmann transport, 3 runs (12 atoms, 9 bands): from 12 s (138 irreducible k-points) to 16 s (253 irreducible k-points) on 4 vCPUs (AMD EPYC), summing to 43 s.", "BoltzTraP2, band interpolation and search for valleys (12 atoms, 9 bands, 99 irreducible k-points): 2 s on 4 vCPUs (Intel Xeon).", "Together these used 21 vCPU-minutes."]}}